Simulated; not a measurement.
{"formula": "C9H7NO4Zn", "space_group": "C2/c", "property": "refractive index and optical absorption", "method": {"name": "r²SCAN+rVV10 by independent particles, moved to HSE06's gap, without excitons, local fields, phonons or spin–orbit coupling", "program": "dft", "known_error": "In our tests on 54 crystals with direct gaps over 1.2 eV, it missed the refractive index measured below the gap by 3% on average, while Abbe numbers were about a quarter too high, and absorption near the edge was often only half the measured."}, "notes": ["Local fields, which are strong in a molecule or a molecular ion, would lower the index most along its bonds, and can halve the birefringence, though they hardly changed a carbonate's.", "Coordinates of k are in the reciprocal axes of the conventional cell.", "The remaining notes are on the crystal's structure and ground state.", "The gap in r²SCAN+rVV10 is typically 20 to 30% too narrow, by our tests."], "values": {"refractive_index_at_long_wavelengths": 1.8, "electronic_permittivity": 3.24, "refractive_index_at_589_nm": 1.84, "refractive_index_at_589_nm_by_polarisation": {"at 10° from c": 1.64, "along b": 1.91, "nearly perpendicular to the bc plane": 1.95}, "birefringence_at_long_wavelengths": 0.274, "birefringence_at_589_nm": 0.31, "abbe_number": 26, "onset_of_direct_absorption_at_1_per_μm_eV": 4.76, "onset_above_band_gap_eV": 0.07, "onset_of_direct_absorption_at_10_per_μm_eV": 4.8, "direct_absorption_at_589_nm_per_μm": 0, "efficiency_of_an_ideal_solar_cell_0.5_μm_thick_by_direct_absorption_percent": 0.0}, "structure": {"cell": {"a": 8.498, "b": 13.953, "c": 7.169, "beta": 112.53}, "sites": [["N", "4e", 0, 0.2316, 0.25], ["H", "4e", 0, 0.5061, 0.25], ["H", "8f", 0.1311, 0.2361, 0.8008], ["H", "8f", 0.1512, 0.3185, 0.6243], ["H", "8f", 0.2265, 0.165, 0.118], ["Zn", "4e", 0, 0.0846, 0.25], ["C", "4e", 0, 0.4284, 0.25], ["C", "8f", 0.1385, 0.2787, 0.2503], ["C", "8f", 0.1448, 0.3789, 0.2606], ["C", "8f", 0.1943, 0.0663, 0.7025], ["C", "8f", 0.2208, 0.2805, 0.7653], ["O", "8f", 0.0584, 0.097, 0.5719], ["O", "8f", 0.2093, 0.01, 0.304]], "relaxed_in": "r²SCAN+rVV10", "starting_structure": "a measured one from the Crystallography Open Database"}, "ground_state": {"method": "r²SCAN+rVV10", "program": "dft", "energy_above_hull_meV_per_atom": 161, "magnetic_order": "none"}, "notes_on_the_results": {"notes": ["Every transition is moved up by 1.05 eV, which makes the least direct gap 4.76 eV, as in HSE06. The band gap in HSE06 is 4.69 eV, and without phonons nothing is absorbed between the two.", "The transition across r²SCAN+rVV10's least direct gap, at a point near k = (0.23, 0, −0.25), is weak: its Kane energy 2|p|²/m is 0.46 eV, as a mean over polarisations. The first transition at that point whose mean Kane energy is 1 eV or more lies 1.48 eV higher. But absorption is strong just above that gap, so the transition across the least direct gap doesn't describe the edge.", "The polarisations' onsets lie close together: their spread, from where one reaches 1 per μm to where all do, is 0.07 eV.", "Up to 12 eV, the mean ε₂, smoothed, has peaks of 3.4 at 5.1 eV, 3.0 at 5.9 eV, 2.5 at 6.6 eV and 1.4 at 8.5 eV.", "The onsets share the error of HSE06's gap. In our tests on crystals other than halides to which it gave 4 to 6 eV, HSE06 missed 14 measured band gaps by 0.4 eV on average, nearly always too narrow, and 28 edges of absorption by as much, either way."]}, "run_times": {"this_property": ["HSE06 single point with band energies (44 atoms, 20 k-points, bands at 5 k-points): 43 s on 16 vCPUs (AMD EPYC).", "r²SCAN+rVV10 single point with independent-particle optics, 2 runs (44 atoms, 48 k-points): 25 s (1 k-point for the optics, 65 empty bands) and 2.8 min (100 empty bands) on 16 vCPUs (AMD EPYC).", "Together these used 62 vCPU-minutes."]}}